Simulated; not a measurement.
{"material": "A free film of rutile (P4₂/mnm) TiO2 with (001) faces, 10 layers of cations thick, in a 2×2 cell, at its crystal's own lattice, with 12 × (H2O taken up) on each face of the cell", "series": ["A free film of rutile (P4₂/mnm) TiO2 with (001) faces, 10 layers of cations thick, in a 2×2 cell, at its crystal's own lattice, with n × (H2O taken up) on each face of the cell. What changes is the number n.", "A free film of rutile (P4₂/mnm) TiO2 with (001) faces, 10 layers of cations thick, in a 2×2 cell, at its crystal's own lattice, with both faces ended alike. What changes is the ending."], "method": "Plane-wave PAW DFT in VASP 6.6.1, with static nuclei and a 600 eV cutoff, on a neutral periodic film of Ti40O104H48 with 14 Å of vacuum and a dipole correction. It was cut from the crystal's r²SCAN+rVV10 structure (indexed on a cell of 4.584, 4.584 and 2.951 Å at 90.0°, 90.0° and 90.0°), with a face of 9.168 × 9.168 Å at 90.0°. Energies are on a 1×1 k-mesh that is shifted off Γ. There is no vibrational energy, substrate or electrode. The learned potential PET-MAD, with an electrostatic term of ours, relaxed 548 arrangements of a face on 1 cut of the crystal, with the inside held, and then 48 whole films. With its steps, r²SCAN+rVV10 relaxed 6 structures, and this is the lowest that keeps the phase. The others ended +0.09, +0.14, +0.20, +0.24 and +0.40 eV from it. No larger cell was searched, and no other phase unless the film fell into it. Its cations were cut only as they can be in the face's smallest cell. Every atom was free, with no symmetry. The other functionals' values are single points on that structure and on its crystal's. By our own marks, a film keeps its phase if at most a twentieth of its middle layers' bonds break, as few are new, and as vectors they lie within 0.35 Å of the crystal's on average. A bond that moves by over 1.2 Å counts as broken.", "known_errors": ["r²SCAN+rVV10's adsorption energies of water, with no vibrations, against 10 heats measured on oxides' powders: 39% off on average (our mark is 25%), and 10 are too large in size; the changes between them are 59% off (mark 50%), and 26 of 33 go the right way. This missed our marks.", "r²SCAN+rVV10's adsorption energies of water and ammonia, with no vibrations, against 6 from thermal desorption off single faces of TiO2 and MgO: 24% off on average (our mark is 25%), and 5 are too large in size; the changes between them are 40% off (mark 50%), and 6 of 6 go the right way. This met our marks.", "r²SCAN+rVV10's surface energies with water, against 7 measured on powders: 62% off on average (our mark is 25%), and 0 are too large in size; the changes between them are 92% off (mark 50%), and 13 of 17 go the right way. This missed our marks.", "The crystals' ionisation energies in HSE06, one-shot or self-consistent, against 9 from photoemission on oxides and GaN: 7% off on average (our mark is 10%), and 3 are too large in size; the changes between them are 71% off (mark 50%), and 24 of 27 go the right way. This missed our marks.", "A search with twice the effort, from another seed, found a lower form, by over 0.02 J/m², in 3 of 34 films with an ending or moved ions that keep their phase. The largest gain was 0.09 J/m², or 8% of their mean surface energy.", "The records give the forms so found, but a film with no such start may have missed as much.", "With hydrogen on the faces, the levels depend on which of several nearly tied arrangements is lowest. In 33 of our first 94 watered films with several forms, those within 0.1 eV of each other differed by over 0.5 eV in the vacuum's step, and by up to 1.9 eV, or 30% of an ionisation energy.", "In PBEsol, Quantum ESPRESSO's energies for each area differ from VASP's by 1.1% on average, in 82 of our bare films.", "On average over the 83 of our bare TiO2 films that had both, one-shot HSE06 differs from self-consistent HSE06 by 1.2% in the energy for each area, -0.04 eV (-0.4%) in the ionisation energy and +0.40 eV (+10.1%) in the gap.", "All these functionals put the anatase, brookite and α-PbO₂-type crystals under rutile, but calorimetry has the first two 27 and 7 meV per cation over it (Ranade et al., 2002), so comparisons of TiO2's phases are biased against rutile."], "doubts": ["Some of these results are doubtful; see the notes after them."], "thickness_at_the_crystal's_density_nm": 1.48, "r²SCAN+rVV10_phase": "Of the 144 bonds that its middle has as cut, it has broken 0, and it has made 0 new. As vectors they lie 0.06 Å from the crystal's. The coordination there is 6.0. So it keeps its phase.", "energies": {"about": "The film's energy over that of its crystal and the gases, for the area of its two faces, so it's their mean. The cell takes up 24 H2O, as free molecules at 0 K.", "surface_energy_J_per_m2": {"r²SCAN+rVV10": -0.85, "r²SCAN": -0.762, "PBEsol": -0.93, "LDA": -1.581}, "the_compound's_usual_phase": "rutile (P4₂/mnm)", "the_film's_energy_over_that_phase's_crystal_and_the_gases_meV_per_cation": {"r²SCAN+rVV10": -223.0, "r²SCAN": -199.8, "PBEsol": -243.9, "LDA": -414.6}, "coverage": "14.28 × (H2O taken up) per nm²", "energy_of_the_change_from_the_bare_film_eV": {"for": "each (H2O taken up)", "r²SCAN+rVV10": -1.101, "r²SCAN": -0.96, "PBEsol": -0.98, "LDA": -1.385, "methods_agree_on_the_sign": "yes"}}, "r²SCAN+rVV10_stress": {"about": "The film's stress beyond its crystal's, as the mean of its two faces. It's positive where a face would shrink, and x is along the cell's first axis.", "surface_stress_N_per_m": {"xx": -1.28, "yy": -1.28, "xy": 0.0}}, "levels_eV": {"the_top's_vacuum_over_the_bottom's": {"r²SCAN+rVV10": -0.03, "r²SCAN": -0.03, "PBEsol": -0.03, "LDA": -0.03}}, "r²SCAN+rVV10_structure": {"about": "Coordinations are Hoppe's effective ones, with their weighted bond lengths. An anion's charge is Bader's, with its hydrogens'. A face's anions are those down to 1.2 Å under its outer layer of cations.", "space_group_within_0.05_A": "P1", "its_cut_leaves_two_like_faces": true, "the_crystal": {"coordination": 6.0, "bond_A": 1.954, "bader_charge_e": 2.37, "anions": ["16 O on 3 cations at 1.95 Å, -1.18 e"]}, "layers_of_cations_from_the_top": {"coordination": [5.5, 5.8, 5.9, 6.0, 6.0, 6.0, 6.0, 5.9, 5.8, 5.5], "bond_A": [1.936, 1.947, 1.951, 1.953, 1.953, 1.953, 1.952, 1.952, 1.947, 1.936], "bader_charge_e": [2.37, 2.37, 2.37, 2.37, 2.37, 2.37, 2.37, 2.36, 2.37, 2.37]}, "spacings_between_them_A": [1.543, 1.425, 1.522, 1.435, 1.515, 1.436, 1.519, 1.429, 1.537], "their_changes_from_the_crystal's_percent": [4.6, -3.4, 3.2, -2.7, 2.7, -2.7, 3.0, -3.1, 4.2], "each_face's_anions_and_any_foreign_ones_inside": {"top": ["2 O on 2 cations at 1.85 Å, -1.13 e", "6 OH on 1 cation at 1.91 Å, -0.61 e", "6 OH on 2 cations at 1.99 Å, -0.62 e", "4 OH2 on 0 cations, +0.01 e", "2 OH2 on 1 cation at 2.20 Å, +0.01 e"], "bottom": ["2 O on 2 cations at 1.85 Å, -1.13 e", "6 OH on 1 cation at 1.91 Å, -0.61 e", "6 OH on 2 cations at 1.99 Å, -0.62 e", "4 OH2 on 0 cations, +0.01 e", "2 OH2 on 1 cation at 2.20 Å, +0.01 e"]}, "cell_A": [[9.168, 0.0, 0.0], [0.0, 9.168, 0.0], [0.0, 0.0, 35.4]], "fractional_positions": {"H": "0.5111 0.2434 0.8021; 0.2739 0.0327 0.7963; 0.0619 0.7956 0.7944; 0.8288 0.5838 0.7925; 0.4101 0.2594 0.7675; 0.7915 0.4512 0.7674; 0.9406 0.7760 0.7646; 0.2665 0.9198 0.7643; 0.6612 0.6144 0.7508; 0.5917 0.1440 0.7489; 0.1118 0.6491 0.7488; 0.1512 0.0974 0.7484; 0.9495 0.3109 0.7339; 0.4530 0.8179 0.7333; 0.8266 0.9507 0.7331; 0.3129 0.4635 0.7327; 0.4549 0.3851 0.7165; 0.6269 0.0328 0.7153; 0.3778 0.0167 0.7073; 0.0106 0.8728 0.7069; 0.8800 0.5218 0.7068; 0.1247 0.4868 0.7052; 0.4854 0.6232 0.7050; 0.9788 0.1213 0.7047; 0.1279 0.2291 0.2954; 0.6266 0.7345 0.2950; 0.7635 0.3735 0.2949; 0.3776 0.2587 0.2933; 0.7279 0.1300 0.2933; 0.2339 0.6265 0.2929; 0.2168 0.8768 0.2848; 0.8643 0.7047 0.2836; 0.7864 0.5624 0.2674; 0.2997 0.0760 0.2673; 0.4311 0.7018 0.2671; 0.9387 0.1986 0.2662; 0.1524 0.4011 0.2518; 0.6009 0.3607 0.2513; 0.1056 0.8416 0.2512; 0.6354 0.9108 0.2492; 0.3304 0.5154 0.2360; 0.4740 0.1896 0.2357; 0.7982 0.0408 0.2327; 0.9910 0.6594 0.2326; 0.6654 0.0782 0.2076; 0.4541 0.3108 0.2059; 0.2179 0.5230 0.2038; 0.0071 0.7601 0.1979", "O": "0.7475 0.5236 0.7844; 0.0005 0.7213 0.7831; 0.4618 0.1871 0.7831; 0.2045 0.9727 0.7828; 0.6653 0.1177 0.7297; 0.3591 0.3676 0.7293; 0.6211 0.6681 0.7285; 0.8542 0.3527 0.7285; 0.1280 0.1685 0.7283; 0.8609 0.8529 0.7277; 0.1748 0.6175 0.7276; 0.3579 0.8588 0.7272; 0.3947 0.1007 0.6896; 0.0954 0.8909 0.6890; 0.5956 0.3924 0.6879; 0.8923 0.5996 0.6878; 0.1053 0.4065 0.6859; 0.9008 0.1046 0.6856; 0.4079 0.6080 0.6851; 0.6065 0.9028 0.6841; 0.3502 0.3425 0.6464; 0.1539 0.6512 0.6462; 0.3442 0.8531 0.6462; 0.6527 0.1524 0.6461; 0.1493 0.1509 0.6461; 0.8462 0.3518 0.6459; 0.8505 0.8440 0.6457; 0.6527 0.6474 0.6456; 0.0963 0.4021 0.6047; 0.4023 0.5958 0.6046; 0.5973 0.9018 0.6046; 0.9017 0.0958 0.6044; 0.0982 0.9018 0.6041; 0.4020 0.0984 0.6037; 0.5983 0.4003 0.6037; 0.9035 0.5993 0.6037; 0.3489 0.8469 0.5627; 0.6531 0.1512 0.5627; 0.6518 0.6520 0.5627; 0.8485 0.3463 0.5627; 0.3465 0.3485 0.5626; 0.1531 0.6514 0.5626; 0.1520 0.1522 0.5626; 0.8481 0.8477 0.5625; 0.4024 0.0980 0.5210; 0.5977 0.4016 0.5209; 0.5977 0.9017 0.5209; 0.9021 0.5969 0.5209; 0.9025 0.0973 0.5208; 0.0987 0.9017 0.5208; 0.4026 0.5975 0.5208; 0.0983 0.4021 0.5207; 0.8481 0.3477 0.4794; 0.3477 0.8474 0.4793; 0.1522 0.1526 0.4793; 0.3482 0.3478 0.4793; 0.6524 0.1519 0.4792; 0.1522 0.6519 0.4792; 0.6526 0.6516 0.4792; 0.8482 0.8475 0.4792; 0.4016 0.0971 0.4376; 0.5981 0.9017 0.4375; 0.0972 0.4015 0.4375; 0.5982 0.4020 0.4375; 0.0986 0.9029 0.4375; 0.9016 0.5966 0.4374; 0.4028 0.5982 0.4374; 0.9031 0.0979 0.4374; 0.6509 0.1526 0.3964; 0.8495 0.8475 0.3964; 0.1508 0.6521 0.3963; 0.3476 0.3481 0.3959; 0.1542 0.1510 0.3956; 0.6536 0.6522 0.3956; 0.3485 0.8463 0.3956; 0.8473 0.3463 0.3955; 0.6016 0.9018 0.3546; 0.4057 0.1002 0.3544; 0.8982 0.0960 0.3542; 0.0990 0.3990 0.3540; 0.0974 0.9019 0.3540; 0.5989 0.4036 0.3540; 0.3963 0.5933 0.3539; 0.9068 0.5994 0.3537; 0.3467 0.8559 0.3159; 0.6422 0.6570 0.3149; 0.1449 0.1509 0.3144; 0.8438 0.3541 0.3142; 0.6501 0.1422 0.3123; 0.8565 0.8456 0.3123; 0.3592 0.3441 0.3110; 0.1496 0.6439 0.3105; 0.3908 0.6064 0.2731; 0.3975 0.1104 0.2727; 0.6326 0.4238 0.2725; 0.0811 0.3780 0.2719; 0.5822 0.8708 0.2716; 0.8967 0.1035 0.2716; 0.8822 0.6089 0.2708; 0.1316 0.9150 0.2705; 0.2776 0.4536 0.2174; 0.5285 0.2494 0.2171; 0.0633 0.7111 0.2170; 0.7257 0.9969 0.2157", "Ti": "0.7369 0.7530 0.6911; 0.2483 0.7486 0.6899; 0.7487 0.2666 0.6877; 0.2333 0.2386 0.6868; 0.5065 0.9998 0.6464; 0.5046 0.4869 0.6462; 0.9898 0.9914 0.6443; 0.0004 0.5052 0.6440; 0.2583 0.7488 0.6061; 0.7444 0.7447 0.6058; 0.7499 0.2471 0.6042; 0.2580 0.2485 0.6039; 0.4996 0.5030 0.5620; 0.0043 0.9948 0.5620; 0.0040 0.4998 0.5620; 0.4991 0.9968 0.5620; 0.7525 0.7556 0.5217; 0.7515 0.2485 0.5216; 0.2496 0.7475 0.5215; 0.2474 0.2474 0.5210; 0.9982 0.5015 0.4792; 0.5048 0.4985 0.4787; 0.9978 0.0024 0.4786; 0.4970 0.0040 0.4782; 0.7492 0.2537 0.4383; 0.2527 0.7488 0.4381; 0.2535 0.2547 0.4381; 0.7452 0.7492 0.4379; 0.0032 0.5059 0.3963; 0.0035 0.9983 0.3961; 0.5043 0.9947 0.3942; 0.4989 0.5079 0.3941; 0.7453 0.2500 0.3562; 0.2580 0.2390 0.3557; 0.7633 0.7527 0.3539; 0.2504 0.7564 0.3535; 0.0108 0.4835 0.3133; 0.9826 0.9984 0.3126; 0.5019 0.4965 0.3104; 0.4983 0.9858 0.3093"}}, "notes_on_the_results": {"doubts": ["Some of its molecules are on no cation, and can turn at little cost, so its levels and the vacuum's step are those of just one of many nearly tied arrangements."]}, "run_times": ["a search of the faces with the learned potential PET-MAD, 5 runs (30 to 192 atoms): 91 to 1,532 s each on 16 vCPUs (AMD EPYC, Intel Xeon).", "relaxations with the learned potential PET-MAD (192 atoms): 68 s on 8 vCPUs (Intel Xeon).", "a film's PBEsol single point in Quantum ESPRESSO (30 atoms): 217 s on 16 vCPUs (AMD EPYC).", "a crystal's PBEsol single point in Quantum ESPRESSO (6 atoms): 32 s on 8 vCPUs (AMD EPYC)."]}